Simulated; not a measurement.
{"formula": "GdIn3", "space_group": "Pm-3m", "property": "relaxed structure and ground state", "method": {"name": "rVV10", "program": "VASP 6.6.1", "in_general": "The crystal is relaxed with density functional theory in VASP, a plane-wave PAW code, using rVV10, a nonlocal van der Waals functional, with spin. DFT starts from a learned potential's guess (PET-MAD or PET-OMat) where that lies near the starting structure, and from the starting structure too where the guess goes far. A few collinear magnetic orders are tried wherever a moment survives, and the relaxation keeps the starting symmetry unless such an order lowers it. All this is at 0 K, for perfectly ordered crystals, without zero-point energy, spin–orbit coupling or a Hubbard U. VASP gives the energies, forces and stresses, and our own optimiser moves the atoms and the cell, with the stress corrected for the finite cutoff."}, "values": {"volume_Å3_per_atom": 25.92, "density_g_per_cm3": 8.03, "formation_energy_eV_per_atom": -0.414, "band_gap_eV": 0.0, "magnetic_order": "antiferromagnetic", "net_spin_moment_μB_per_formula_unit": 0.0, "largest_atomic_spin_moment_μB": 7.01}, "structure": {"cell": {"a": 4.698}, "sites": [["Gd", "1a", 0, 0, 0], ["In", "3c", 0, 0.5, 0.5]], "relaxed_in": "rVV10", "starting_structure": "a calculated one from the Materials Project", "before_relaxation": {"space_group": "Pm-3m", "cell": {"a": 4.639}, "sites": [["Gd", "1a", 0, 0, 0], ["In", "3c", 0, 0.5, 0.5]]}}, "notes_on_the_results": {"notes": ["Relaxed GdIn₃: space group Pm-3m, 4 atoms in the primitive cell, 25.92 Å³ per atom, 8.03 g/cm³", "Neighbours: Gd has 12 In at 3.32 Å [cuboctahedron]. In has 4 Gd at 3.32 Å and 8 In at 3.32 Å [cuboctahedron].", "Formation energy: −0.414 eV per atom, from hcp Gd (space group P6_3/mmc, antiferromagnetic in rVV10, unlike the real metal) and fcc In (space group Fm-3m, not its usual form).", "Magnetism: antiferromagnetic, with no net moment. Spins are opposed in 1/3 of the Gd–Gd pairs at 4.70 Å and in 2/3 at 6.64 Å. The spins form alternating (100) layers, 4.7 Å apart. The moments within atomic spheres, whose radii are about 0.4 of each atom's shortest bond and so grow with it, are Gd ±7.01 μB.", "This is the lowest state found from four collinear starts. On the structure relaxed from parallel spins, rougher runs with fewer k-points give the states these energies in meV per Gd, by the share of Gd–Gd pairs that are opposed: this order (1/3 at 4.70 Å), −14.4; 2/3 at 4.70 Å, −13.5; parallel, 0; all at 4.70 Å, +3.0. With the full k-points, and relaxed only where that promised a gain, this state lies 14.5 meV per Gd below parallel spins. Relaxing this order promised next to no gain, so its structure is the one to which the parallel start relaxed.", "Band gap (rVV10): none, so it is a metal. The density of states at the Fermi level, averaged over about 0.1 eV, is 0.61 per eV per atom."]}, "run_times": {"this_calculation": ["VASP, rVV10 single point, 6 runs (spin-polarised): from 30 s (4 atoms, 54 k-points, light settings) to 9.5 min (8 atoms, 512 k-points) on 16 vCPUs, summing to 23 min.", "The learned potential PET-OMat, finite-difference Hessian to precondition DFT's relaxation, 2 runs (4 atoms): 8 to 10 s each on 4 vCPUs (AMD EPYC).", "VASP, rVV10 relaxation, 2 runs (4 atoms, spin-polarised): 2.2 min (256 k-points, 4 steps) and 4.0 min (1,024 k-points, 3 steps) on 16 vCPUs (Intel Xeon).", "VASP, rVV10 single point with band energies (8 atoms, 512 k-points, bands at 65 k-points, spin-polarised): 33 min on 16 vCPUs (AMD EPYC).", "Together these used 17 vCPU-hours."]}}